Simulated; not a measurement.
{"formula": "Ta6NbRh", "space_group": "Amm2", "property": "optical response and colour of a metal", "method": {"name": "r²SCAN", "program": "dft", "known_error": "In our tests on 21 metals, its reflectance near 633 nm missed the measured one by 4 percentage points in the median, but by 19 to 28 in copper, TiN and AuAl₂, and in an earlier test by 38 in VN."}, "notes": ["The spectrum is that of independent particles, without local fields or spin–orbit coupling. The free electrons' damping isn't calculated, but taken as 0.1 eV. The transitions between bands are smeared by 0.1 eV, and their lifetimes, which would smooth peaks and dips, are left out.", "A reflectance is a flat surface's at normal incidence, and the colour is that of its mirror reflection in daylight. They and ε are means over polarisations. The film is free-standing and has that mean ε, and the sunlight is AM1.5G. The sphere is far smaller than the wavelength, and a value for a range is a mean over photon energy.", "The lowest plasmon is taken as the first energy at which ε₁ rises through zero with an ε₂ under 2, or under 5 if that zero is sharp. The strongest peak of energy loss can lie far higher. Over 8 eV ε₁ often grazes zero, so the plasmon can be many eV wide, and another zero could have counted. Its energy hasn't been tested against measurement."], "structure": {"cell": {"a": 3.285, "b": 9.168, "c": 9.234}, "sites": [["Ta", "2a", 0, 0, 0], ["Ta", "2b", 0.5, 0, 0.2517], ["Ta", "4d", 0, 0.2462, 0.7531], ["Ta", "4e", 0.5, 0.2485, 0.503], ["Nb", "2a", 0, 0, 0.5042], ["Rh", "2b", 0.5, 0, 0.7548]], "relaxed_in": "r²SCAN", "starting_structure": "a calculated one from the Alexandria database"}, "values": {"unscreened_plasma_energy_of_free_electrons_eV": 6.33, "polarisation_of_plasmon_and_onset": "none, as they are those of the mean ε", "lowest_plasmon_eV": 22.36, "interband_onset_eV": null, "reflectance_percent": {"450 nm": 56, "550 nm": 61, "633 nm": 63, "650 nm": 64}, "permittivity_at_633_nm": {"ε1": -7.0, "ε2": 25}, "interband_ε2": {"0.5 eV": 59, "0.75 eV": 44, "1 eV": 39, "1.25 eV": 36, "1.5 eV": 35, "2 eV": 24, "3 eV": 16, "5 eV": 14}, "plasmonic_quality_−ε1/ε2_at_633_nm": 0.28, "colour_CIELAB": {"L*": 82, "a*": -1, "b*": 5, "C*": 5}, "sunlight_absorbed_by_an_opaque_piece_percent": 34, "daylight_through_a_10_nm_film_percent": 18, "width_of_hyperbolic_range_eV": 0.0, "absorption_of_a_small_sphere_in_water_um2_per_um3": {"400 to 700 nm": 13, "700 to 1350 nm": 3.8}, "mean_interband_ε2_from_800_to_2500_nm": 41}, "ground_state": {"method": "r²SCAN", "program": "dft", "energy_above_hull_meV_per_atom": 1, "magnetic_order": "none"}, "notes_on_the_results": {"notes": ["The free electrons' plasma energy is 6.33 eV (6.3 along a, 6.3 along b and 6.4 along c). The mean ε₁ first rises through zero at 3.57 eV, but with an ε₂ of 14 that is too damped to count as a plasmon. The lowest zero that is sharp, or has little loss, is the plasmon at 22.36 eV.", "Up to 8 eV, the mean ε₂ of the transitions between bands has a local peak of 15 at 5.6 eV. It is already over 1 at 0.3 eV, the lowest energy that is looked at, so no onset is given. A clear window, in which it stays under 1 just above the plasmon, is looked for only where the plasmon lies under 5 eV.", "At 633 nm, depending on the polarisation, it reflects 64% along a, 62% along b and 63% along c, a contrast of 3 points by the unrounded values.", "The absorption of a small sphere of it in water has no strong, clear peak between 0.5 and 5 eV, but rises to 36 μm² per μm³ by 5 eV. The sphere's plasmon needs ε₁ near −3.5 and a small ε₂.", "From 3.95 eV to 4.84 eV, ε₁ is negative for one polarisation and positive for another, and that is the widest of several such stretches. But to count as hyperbolic it has to be larger in size than ε₂ in both, and no such range is 0.05 eV wide. Within that stretch it comes nearest at 4.08 eV, where ε is −1.1 + 13i along a, 0.78 + 14i along b and −0.01 + 13i along c."]}, "run_times": {"this_property": ["r²SCAN single point with independent-particle optics (8 atoms, 448 k-points, 82 empty bands, k·p interpolation between the k-points): 70 min on 4 vCPUs (AMD EPYC)."]}}